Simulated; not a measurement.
{"formula": "ZrAu4Al2", "space_group": "Pnma", "property": "orbital make-up of the electronic states", "method": {"name": "r²SCAN, with Löwdin's projections of the states", "program": "our DFT code", "known_error": "In our tests on 61 crystals, our DFT code and VASP agreed within 0.05 eV on a centre and 1 point on a share nine times in ten, but another choice of orbitals often changes a share by 10 to 60% of itself, and typically moves a centre by 0.1 eV, or by 0.3 for an early metal's d and 0.7 for a metal's p."}, "notes": ["Our DFT code projects the states on free atoms' orbitals, made orthogonal by Löwdin's method, and our own script averages over energy, so counts and shares are approximate.", "A shell's centre is the mean energy of the middle 80% of its filled states, over all its element's atoms, and its marks are the means around their 10% and 90% points. Its count includes its share of the bonds, so a formally empty shell has one too.", "Energies are from the Fermi level, and states are counted down to −12 eV, or −17 for Zr 4d and Al 3p. A shell may have gaps between its marks, so its centre is a mean and needn't be a level. Weight in a distant band can pull a mark far out, and the centre too.", "Densities of states are of both spins, and are converged to about 5%, except beside narrow peaks and in dips. Those at the Fermi level are averaged over about 0.1 eV, so beside a steep edge they take in its tail.", "The rest of the states lies in shells that aren't named, such as most elements' outer s, or in no orbital, as between the atoms. Most metals' empty p shells aren't projected on, so their neighbours' counts and shares take in part of that weight.", "These states are calculated without spin–orbit coupling, which would split Au 5d."], "values": {"filled_shells": {"Zr 4d": {"electrons_per_atom": 3.1, "centre_eV": -2.41, "lower_mark_eV": -6.8, "upper_mark_eV": -0.3}, "Au 5d": {"electrons_per_atom": 9.6, "centre_eV": -5.35, "lower_mark_eV": -6.8, "upper_mark_eV": -3.6}, "Al 3p": {"electrons_per_atom": 2.6, "centre_eV": -3.96, "lower_mark_eV": -7.5, "upper_mark_eV": -0.6}}, "states_at_the_fermi_level_per_eV_per_atom": 0.36, "mean_states_per_eV_per_atom_in_ranges_from_the_fermi_level": {"−1.5 to 0 eV": 0.44, "−0.3 to 0 eV": 0.39, "0 to 0.3 eV": 0.36, "0 to 1.5 eV": 0.39}, "shares_at_the_fermi_level_percent": {"Zr 4d": 39, "Al 3p": 28, "Au 5d": 14, "the rest": 20}, "states_at_the_fermi_level_per_eV_per_atom_of_its_element": {"Zr 4d": 0.96, "Au 5d": 0.084, "Al 3p": 0.35}}, "structure": {"cell": {"a": 16.71, "b": 4.325, "c": 6.929}, "sites": [["Zr", "4c", 0.1444, 0.25, 0.0442], ["Au", "4c", 0.0658, 0.25, 0.4635], ["Au", "4c", 0.3041, 0.25, 0.2723], ["Au", "4c", 0.3144, 0.25, 0.8451], ["Au", "4c", 0.4635, 0.25, 0.3835], ["Al", "4c", 0.2125, 0.25, 0.5659], ["Al", "4c", 0.4647, 0.25, 0.7542]], "relaxed_in": "r²SCAN", "starting_structure": "a calculated one from the Alexandria database"}, "ground_state": {"method": "r²SCAN", "program": "our DFT code", "energy_above_hull_meV_per_atom": 36, "magnetic_order": "none"}, "notes_on_the_results": {"notes": ["Within 1.5 eV of the Fermi level the density of states, per eV and atom and averaged over about 0.1 eV, is highest (0.53) at the upper end of that range. Within 1.5 eV of the Fermi level it is lowest (0.35) at +1.30 eV."]}, "run_times": {"this_property": ["Our DFT code, r²SCAN single point with density of states (28 atoms, 120 k-points, 600-point k-mesh for the density of states): 2.7 min on 16 vCPUs (Intel Xeon)."]}}